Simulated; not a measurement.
{"formula": "Ba2Pt6GaSi", "space_group": "R-3m", "property": "Bader charges", "method": {"name": "r²SCAN, with Bader's analysis of the density", "program": "our DFT code", "known_error": "In our tests on over 100 crystals, our DFT code's and VASP's mean charges of an element differed by 0.01 e in the median, and by about 0.3 e at most, in perchlorates, where our DFT code's match a calculation with all the electrons."}, "notes": ["A Bader charge is not an oxidation state: in a salt it's usually smaller, and in an alloy it also counts how the atoms share the space.", "Our own script averages the atoms' charges, and gives any maximum of the density on a bond between two like atoms of a non-metal or metalloid to those atoms.", "Electrons between the atoms, as in an electride, count as an atom's unless the density has a maximum there.", "The values leave out spin–orbit coupling."], "values": {"mean_charges_e": {"Ba": 1.38, "Pt": -0.8, "Ga": 0.63, "Si": 1.42}, "mean_basin_volumes_Å3": {"Ba": 25.4, "Pt": 23.2, "Ga": 13.8, "Si": 9.4}}, "structure": {"cell": {"a": 6.633, "c": 16.818}, "sites": [["Ba", "6c", 0, 0, 0.2919], ["Pt", "18h", 0.1361, 0.8639, 0.12], ["Ga", "3a", 0, 0, 0], ["Si", "3b", 0, 0, 0.5]], "relaxed_in": "r²SCAN", "starting_structure": "a calculated one from the Alexandria database"}, "ground_state": {"method": "r²SCAN", "program": "our DFT code", "energy_above_hull_meV_per_atom": 32, "magnetic_order": "none"}, "run_times": {"this_property": ["Our DFT code, r²SCAN single point with Bader charges (10 atoms, 432 k-points): 32 s on 4 vCPUs (AMD EPYC)."]}}